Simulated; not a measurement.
{"formula": "Y4GaCBi", "space_group": "Cmcm", "property": "surface energy and work function", "of": {"face": "(0 0 1)", "terminations": ["Y2GaCBi, with 2 Y at 1.69 Å beneath it as cut", "2 Y, with Y2GaCBi at 1.69 Å beneath it as cut"]}, "method": {"name": "r²SCAN on a slab", "program": "dft", "known_error": "In our r²SCAN tests, work functions were 0.2 eV too low on average and up to 0.7 (37 faces of 16 crystals), and five elements' mean surface energies within 21% of measurement; compounds' are untested."}, "notes": ["The surface stress is rough: in our test on one face of a metal, it went from 0.8 to 1.9 N/m with the mesh and the thickness.", "The cut breaks 11.3 Y–Y (3.38 to 3.56 Å), 7.5 Y–Bi (3.29 to 3.38 Å), 7.5 Y–Ga (3.18 to 3.42 Å) and 3.8 Y–C (2.39 Å) bonds per nm², for the two new faces together.", "The slab's two sides differ, so its energy and stress are their means, and any pair of numbers is in the order of the terminations.", "The slab is bare and stoichiometric. A learned potential (PET-OMat) chose its cut and starting positions, from which r²SCAN relaxed it, with its middle held. A reconstruction may have been missed, and no other thickness was tried.", "The values leave out spin–orbit coupling."], "values": {"mean_surface_energy_J_per_m2": 1.31, "work_function_eV": [3.38, 3.04], "mean_tensile_surface_stress_averaged_over_directions_N_per_m": 0.9, "outer_atoms_move_out_from_slab_middle_A": [{"Y": 0.05, "Ga": -0.4, "C": -0.08, "Bi": -0.07}, {"Y": -0.01}]}, "structure": {"cell": {"a": 6.749, "b": 15.71, "c": 6.756}, "sites": [["Y", "4c", 0, 0.082, 0.25], ["Y", "4c", 0, 0.406, 0.25], ["Y", "8d", 0.25, 0.25, 0], ["Ga", "4c", 0, 0.8841, 0.25], ["C", "4c", 0, 0.2502, 0.25], ["Bi", "4c", 0, 0.606, 0.25]], "relaxed_in": "r²SCAN", "starting_structure": "a calculated one from the Alexandria database", "slab": {"atoms": 28, "thickness_A": 13.5, "surface_cell": {"a": 6.75, "b": 8.55, "gamma": 113.2}}}, "ground_state": {"method": "r²SCAN", "program": "dft", "energy_above_hull_meV_per_atom": 27, "magnetic_order": "none"}, "notes_on_the_results": {"notes": ["Another cut of this face gives 1.08 J/m²."]}, "run_times": {"this_property": ["The learned potential PET-OMat, first guess at the structure, which DFT may not use (14 atoms): 10 s on 4 vCPUs (AMD EPYC).", "The learned potential PET-OMat, screening and relaxations of candidate slabs, 4 runs: from 55 s (at most 112 atoms, 1 face) to 5.1 min (at most 112 atoms, 13 faces) on 16 vCPUs (AMD EPYC), summing to 9.0 min.", "r²SCAN relaxation in a fixed cell, 4 runs (28 atoms, cell with vacuum): from 21 s (36 k-points, 5 steps) to 1.7 min (36 k-points, 6 steps) on 16 vCPUs, summing to 3.9 min.", "r²SCAN single point, 7 runs: from 15 s (14 atoms, 810 k-points) to 94 s (28 atoms, 56 k-points, cell with vacuum) on 16 vCPUs, summing to 5.2 min.", "r²SCAN single point with band energies (28 atoms, 81 k-points, bands at 13 k-points, cell with vacuum): 98 s on 16 vCPUs (Intel Xeon).", "Together these used 5.3 vCPU-hours.", "These runs were for 4 cuts of its faces together."]}}